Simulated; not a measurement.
{"property": "migration barrier, by several methods", "host": "SiC", "host_structure": "3C", "defect": "interstitial Cl", "charge": -1, "unpaired_electrons": 0, "definition": "The highest point of the lowest path that was found on which the guest can travel without end in at least one direction, counted from the defect's lowest form (a form is a relaxed local minimum), at a fixed charge and spin. As for diffusion in equilibrium, the path needn't pass through that form, though a guest that starts there has to get out of it first. The guest may take a host atom's site while that atom stays beside it (within 3.3 Å for the lowest form, unless the path has a lower one, and about 4.7 Å on the way, or 0.3 Å more in the larger cell). It leaves out the energy to form the defect, and any trapping at others. That path is r²SCAN's, for travel in all three dimensions. A rough first look in r²SCAN tried the charges +1 and −1. This one was taken as the usual ion. It needn't be the stable one at a given Fermi level.", "in_every_method": "The structures are r²SCAN's, in fixed supercells on the host's r²SCAN lattice, and the other methods' values are at those. A method shares the doubts of those that it builds on. There is no zero-point, thermal or spin–orbit term, and the two functionals have no added dispersion term. The values are for supercells with no spin polarisation, and a state with opposite moments on two parts of the defect can be lower. A charged cell has a uniform background, and no correction, which would nearly cancel in a barrier.", "check_against_measurements": "Only the two functionals were set against measurements of anything like this defect. The search can miss a lower form or path, which no later method would mend, and a measured barrier can include trapping or be along a harder direction.", "methods": [{"method": "r²SCAN", "program": "dft", "how": "Plane-wave PAW DFT, on the host's r²SCAN lattice, with the supercell fixed and all atoms free. Forms were relaxed from many starts and joined by climbing-image elastic bands, in r²SCAN at 420 eV, in 128 sites with one mean-value k-point. The search then went on from its low forms and hops in 250 sites with one mean-value k-point. In all it took 58 relaxations and 48 bands in r²SCAN. r²SCAN's barrier is from single points on the deciding structures, at 520 eV with 2×2×2 k-points. Those runs were made earlier, and aren't among the times below.", "known_error": "It missed 10 loosely measured barriers of interstitials, most in nitrides, by 0.43 eV on average (at worst 1.15 too low).", "doubts": ["Some of these results are doubtful; see the notes after them."], "barrier_eV": 1.43, "notes_on_the_results": {"doubts": ["At the lowest form or the saddle a carrier is only weakly bound, and spreads over much of the supercell."]}}, {"method": "HSE06", "program": "dft", "how": "r²SCAN's value, plus the change from r²SCAN to HSE06 in self-consistent single points, in 128 sites at 520 eV with one mean-value k-point.", "known_error": "With its own structures it did about as well as r²SCAN on those.", "barrier_eV": 1.45}, {"method": "RPA+ on r²SCAN's orbitals", "program": "dft", "how": "r²SCAN's value, plus the change from r²SCAN to exact exchange with random-phase correlation and a local short-range correction, evaluated once on r²SCAN's orbitals. That is for the whole cell of 128 sites at 500 eV, without the cores' correlation, at the one k-point (½, ½, 0).", "known_error": "It wasn't checked on this sort of defect, and was no nearer than r²SCAN to other guests' measured barriers. Another k-point moved its change by up to 0.24 eV in a test with a small gap, and by 0.03 or less in four others.", "doubts": ["Some of these results are doubtful; see the notes after them."], "barrier_eV": 1.49, "each_run_with_its_scf": ["23.9 minutes on 32 vCPUs, with 24 GiB", "21.8 minutes on 32 vCPUs, with 24 GiB"], "notes_on_the_results": {"doubts": ["r²SCAN's gap at that k-point is only 0.35 eV in one structure, and the RPA is unsure at small gaps."]}}, {"method": "RPA+ on HSE06's orbitals", "program": "dft", "how": "HSE06's value, plus the change from HSE06 to exact exchange with random-phase correlation and a local short-range correction, evaluated once on HSE06's orbitals. That is for the whole cell of 128 sites at 500 eV, without the cores' correlation, at the one k-point (½, ½, 0).", "known_error": "It wasn't checked on this sort of defect, and was no nearer than r²SCAN to other guests' measured barriers. Other k-points moved its change by up to 0.05 eV in five hops in Si and Ge.", "doubts": ["Some of these results are doubtful; see the notes after them."], "barrier_eV": 1.5, "each_run_with_its_scf": ["30.8 minutes on 32 vCPUs, with 38 GiB", "28.2 minutes on 32 vCPUs, with 37 GiB"], "notes_on_the_results": {"doubts": ["The program warned of gap_may_close, as given below."]}}, {"method": "CCSD(T) embedded in RPA+", "program": "dft", "how": "The value in RPA+ on HSE06's orbitals, plus the change when coupled cluster with singles, doubles and perturbative triples replaces it for 48 electrons on and around 1 Cl, 5 C and 4 Si, in the same cell and at the same k-point. It keeps about 8 to 11 virtual natural orbitals for each occupied one, with an MP2 correction for more. The rest of the crystal stays in RPA+.", "known_error": "It wasn't checked on this sort of defect, and was no nearer than r²SCAN to other guests' measured barriers. A larger region or more virtual orbitals moved it by up to 0.03 eV in five simple closed-shell hops.", "doubts": ["Some of these results are doubtful; see the notes after them."], "barrier_eV": 1.44, "each_run_with_its_scf_and_rpa": ["95.7 minutes on 32 vCPUs, with 40 GiB", "58.5 minutes on 32 vCPUs, with 40 GiB"], "notes_on_the_results": {"doubts": ["The region's orbitals weren't clearly set apart from the rest in both structures, so the two regions may not be alike.", "The program warned of embedding_orbital_count_uncertain and gap_may_close, as given below."]}}], "warnings_in_those_runs": {"gap_may_close": "In an SCF for embedding: The band gap may be spurious or overestimated because this calculation uses exact exchange with too few k-points.", "correlation_precision": "With these settings, the correlated method runs partly below double precision.", "embedding_orbital_count_uncertain": "The ccsd_t region doesn't have a well-defined number of occupied orbitals, so its energy can jump between runs."}, "structures": {"about": "r²SCAN's places in the smaller cell, in Å, of the atoms near the change, at the minimum and then at the saddle, where like atoms are paired by nearness. The saddle needn't lie beside the minimum, so the arrows needn't show a single hop, and an atom's periodic image may be nearer to the guest than the place that is shown. A star marks CCSD(T)'s region.", "unit_cell_ang": [[4.356, 0.0, 0.0], [0.0, 4.356, 0.0], [0.0, 0.0, 4.356]], "supercell_ang": [[0.0, 8.713, 8.713], [8.713, 0.0, 8.713], [8.713, 8.713, 0.0]], "atoms": ["Cl* 0.00 0.00 0.00 → -0.73 0.07 0.11", "C* -1.16 0.34 -1.16 → -0.79 0.02 -1.49", "Si* -2.03 1.26 0.26 → -2.22 1.46 0.67", "Si* -1.97 -1.08 -1.97 → -1.94 -1.14 -2.08", "Si* 0.26 1.26 -2.04 → 0.38 1.18 -2.10", "C* -3.06 2.30 -0.83 → -2.98 2.22 -0.81", "C* -2.94 0.03 1.36 → -3.05 0.02 1.49", "C* -0.80 2.21 1.37 → -0.79 2.30 1.51", "Si* 0.81 -1.65 0.80 → 0.66 -1.42 0.68", "C* 1.58 0.02 1.57 → 1.50 0.01 1.51", "Si -4.08 3.32 0.31 → -4.06 3.30 0.31", "C -3.01 0.05 -3.02 → -3.02 0.02 -3.05", "Si -4.04 1.11 2.48 → -4.09 1.13 2.53", "Si -1.87 3.29 2.48 → -1.90 3.34 2.54", "C -0.79 -2.27 1.48 → -0.78 -2.25 1.49", "C 1.38 2.21 -0.80 → 1.36 2.16 -0.80", "C -0.78 -2.16 -2.95 → -0.78 -2.22 -3.05", "C -0.83 2.30 -3.06 → -0.78 2.27 -3.06", "C 1.37 0.03 -2.95 → 1.46 0.02 -3.06", "Si 0.34 1.11 2.50 → 0.32 1.12 2.52", "Si 2.50 1.11 0.33 → 2.47 1.09 0.31", "C 1.49 -2.27 -0.80 → 1.42 -2.18 -0.81", "Si -1.85 -1.08 2.46 → -1.88 -1.08 2.51", "Si -4.08 1.13 -1.90 → -4.04 1.10 -1.89", "Si -1.91 3.34 -1.91 → -1.86 3.28 -1.89", "Si -1.90 1.13 -4.09 → -1.88 1.12 -4.08", "Si 0.30 -1.06 -4.05 → 0.32 -1.08 -4.08", "Si -4.04 -1.07 0.29 → -4.04 -1.05 0.30", "C -2.94 -2.16 -0.79 → -2.93 -2.13 -0.79", "Si 0.30 3.30 0.29 → 0.29 3.28 0.31", "C -5.12 2.19 1.39 → -5.15 2.21 1.40", "C -2.95 4.37 1.40 → -2.97 4.39 1.40", "C -2.95 2.19 3.57 → -2.97 2.21 3.61", "Si 2.47 -1.08 -1.85 → 2.48 -1.06 -1.89"]}, "run_times": ["r²SCAN single point, in the DFT code, 2 runs (129 atoms): 10 s each on 16 vCPUs (AMD EPYC).", "HSE06 single point, in the DFT code, 2 runs (129 atoms): 51 to 56 s each on 16 vCPUs (AMD EPYC).", "RPA+ single point on r²SCAN's orbitals, in the DFT code, 2 runs (129 atoms): 1,307 to 1,435 s each on 32 vCPUs (AMD EPYC).", "RPA+ single point on HSE06's orbitals, in the DFT code, 2 runs (129 atoms): 1,696 to 1,850 s each on 32 vCPUs (AMD EPYC).", "CCSD(T) within RPA+ single point on HSE06's orbitals, in the DFT code, 2 runs (129 atoms): 3,514 to 5,744 s each on 32 vCPUs (AMD EPYC)."]}